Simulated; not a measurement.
{"formula": "Ba3MgTa2O9", "space_group": "P-3m1", "property": "a calculation that gave no result", "of": "the paramagnet's gap, local moments and mass enhancement, from its d electrons' repulsion", "method": {"name": "DFT+DMFT, starting from the crystal as relaxed in r²SCAN", "program": "Quantum ESPRESSO 7.5", "settings": {"double_counting": "following", "bands": "pbesol", "kelvin": 600, "anion_u": true}, "in_general": "Dynamical mean-field theory solves open d shells' density–density repulsion by quantum Monte Carlo, without magnetic order, spin–orbit coupling or correlations between atoms. It starts from DFT, with a fixed U lowering anions' p levels. U is from linear response (±0.5 eV), and J 70% of the atom's. Gaps are mostly within 1 eV of measurement (Fe₂O₃'s is nearly doubled), γ within about threefold. Some Mott insulators stay metallic. This calculation starts from PBEsol's bands. In our tests its gaps on r²SCAN's and PBEsol's bands differed by up to about 0.8 eV, either way. On r²SCAN's its γ was lower in 9 of 10 metals, typically by 15%, and so further below measurement in 8. On r²SCAN's bands over a third of the high-spin oxides of Mn, Fe and Co didn't settle, and so got no values. On PBEsol's, the fluoride MnF₂'s gap is 2 to 4 eV too narrow. Quantum ESPRESSO gives the bands and U. TRIQS gives the orbitals and lattice sums, and w2dynamics the Monte Carlo, which TRIQS repeats. Our own scripts run the loop, fit the self-energy, and derive gaps, masses and γ."}, "notes": ["Its times may leave out other runs that it had begun."], "structure": {"cell": {"a": 5.781, "c": 7.102}, "sites": [["Ba", "1a", 0, 0, 0], ["Ba", "2d", "1/3", "2/3", 0.3363], ["Mg", "1b", 0, 0, 0.5], ["Ta", "2d", "1/3", "2/3", 0.823], ["O", "3e", 0.5, 0, 0], ["O", "6i", 0.1719, 0.8281, 0.6752]], "relaxed_in": "r²SCAN", "starting_structure": "a measured one from the Crystallography Open Database"}, "notes_on_the_results": {"notes": ["In PBEsol without spin, the d shell of Ta has under 0.25 states in the nearest 1.5 eV of the filled bands or of the empty ones. That is this method's cut-off, so it finds no open shell to correlate."]}, "run_times": {"this_calculation": ["Quantum ESPRESSO, PBEsol ground state with its orbital projections (15 atoms): 20 s on 16 vCPUs (AMD EPYC)."]}}